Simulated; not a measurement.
{"formula": "LaPdBN", "space_group": "P4/nmm", "property": "orbital make-up of the electronic states", "method": {"name": "r²SCAN, with Löwdin's projections of the states", "program": "our DFT code", "known_error": "In our tests on 61 crystals, our DFT code and VASP agreed within 0.05 eV on a centre and 1 point on a share nine times in ten, but another choice of orbitals often changes a share by 10 to 60% of itself, and typically moves a centre by 0.1 eV, or by 0.3 for an early metal's d and 0.7 for a metal's p."}, "notes": ["Our DFT code projects the states on free atoms' orbitals, made orthogonal by Löwdin's method, and our own script averages over energy, so counts and shares are approximate.", "A shell's centre is the mean energy of the middle 80% of its filled states, over all its element's atoms, and its marks are the means around their 10% and 90% points. Its count includes its share of the bonds, so a formally empty shell has one too.", "What a shell has below the lowest energy that is counted, as in the 2s bands of N, O and F, is left out, so its count can be short.", "Energies are from the Fermi level, and states are counted down to −12 eV. A shell may have gaps between its marks, so its centre is a mean and needn't be a level. Weight in a distant band can pull a mark far out, and the centre too.", "Densities of states are of both spins, and are converged to about 5%, except beside narrow peaks and in dips. Those at the Fermi level are averaged over about 0.1 eV, so beside a steep edge they take in its tail.", "The rest of the states lies in shells that aren't named, such as most elements' outer s, or in no orbital, as between the atoms. Most metals' empty p shells aren't projected on, so their neighbours' counts and shares take in part of that weight.", "The d shell of La is wide enough to take in part of the neighbours' states, so its weight in the filled states and at the Fermi level can be too high.", "The f shell of La is empty in the free atom, so its count is mixed in from other states, and its weight in the filled states and at the Fermi level depends much on the projection."], "values": {"filled_shells": {"La 5d": {"electrons_per_atom": 1.7, "centre_eV": -3.34, "lower_mark_eV": -6.7, "upper_mark_eV": -0.3}, "La 4f": {"electrons_per_atom": 0.2, "centre_eV": -2.98, "lower_mark_eV": -6.2, "upper_mark_eV": -0.2}, "Pd 4d": {"electrons_per_atom": 9.1, "centre_eV": -3.94, "lower_mark_eV": -6.2, "upper_mark_eV": -2.3}, "B 2p": {"electrons_per_atom": 2.0, "centre_eV": -4.81, "lower_mark_eV": -6.8, "upper_mark_eV": -1.0}, "N 2p": {"electrons_per_atom": 3.9, "centre_eV": -4.58, "lower_mark_eV": -6.7, "upper_mark_eV": -2.8}}, "states_at_the_fermi_level_per_eV_per_atom": 0.39, "mean_states_per_eV_per_atom_in_ranges_from_the_fermi_level": {"−1.5 to 0 eV": 0.25, "−0.3 to 0 eV": 0.4, "0 to 0.3 eV": 0.38, "0 to 1.5 eV": 0.42}, "shares_at_the_fermi_level_percent": {"La 5d": 37, "B 2p": 21, "Pd 4d": 17, "N 2p": 7, "La 4f": 7, "the rest": 12}, "states_at_the_fermi_level_per_eV_per_atom_of_its_element": {"La 5d": 0.57, "La 4f": 0.1, "Pd 4d": 0.27, "B 2p": 0.32, "N 2p": 0.11}}, "structure": {"origin_choice": 2, "cell": {"a": 3.851, "c": 7.814}, "sites": [["La", "2c", 0.25, 0.25, 0.3334], ["Pd", "2a", 0.75, 0.25, 0], ["B", "2c", 0.25, 0.25, 0.8353], ["N", "2c", 0.25, 0.25, 0.6547]], "relaxed_in": "r²SCAN", "starting_structure": "a calculated one from the Alexandria database"}, "ground_state": {"method": "r²SCAN", "program": "our DFT code", "energy_above_hull_meV_per_atom": 50, "magnetic_order": "none"}, "notes_on_the_results": {"notes": ["Within 1.5 eV of the Fermi level the density of states, per eV and atom and averaged over about 0.1 eV, is highest (0.49) at +0.90 eV. Within 1.5 eV of the Fermi level it is lowest (0.16) at the lower end of that range."]}, "run_times": {"this_property": ["Our DFT code, r²SCAN single point with density of states (8 atoms, 405 k-points, 2,601-point k-mesh for the density of states): 10 s on 16 vCPUs (AMD EPYC)."]}}